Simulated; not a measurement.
{"formula": "NaLiS", "space_group": "P4/nmm", "property": "Seebeck coefficient against doping and temperature", "of": {"carriers": "electrons"}, "method": {"name": "Boltzmann equation at a constant relaxation time, on HSE06's bands with spin–orbit coupling, as our own script fitted them to its levels and r²SCAN's", "program": "The DFT code and BoltzTraP2 26.3.1", "known_error": "In our only tests with gaps over 1 eV in r²SCAN, on three oxides and TiCoSb, whose gaps reach 2.2 eV, it fell short of all 14 measured coefficients, typically by a third."}, "notes": ["BoltzTraP2 interpolated the bands from 247 k-points that symmetry leaves distinct, and misses further points near the edges by about 1 meV.", "Each mass is that of one parabolic band with as many electrons and the same conductivity or Seebeck coefficient.", "The values without an axis are for grains of all orientations side by side.", "While one sign of carrier conducts, the coefficient depends on how the relaxation time changes with energy, and not on its length. The second set of values has scattering in proportion to the density of states, which in doped crystals missed measurements by more, nearly always falling short, and sometimes had the wrong sign.", "Doping only moves the Fermi level in the static crystal's bands, which is crude at 10²¹ per cm³. Phonon drag and polarons are left out, and whether the crystal can be so doped or so heated isn't calculated.", "The remaining notes are on the crystal's structure and ground state.", "The gap in r²SCAN is typically 20 to 30% too narrow, by our tests."], "caution": "Some of these results are doubtful; see the notes after them.", "values": {"net_doping_per_cm3": [1e+18, 1e+19, 1e+20, 1e+21], "seebeck_coefficient_microvolt_per_K": {"300 K": [-348, -164, -46, null], "600 K": [-439, -246, -89, null], "900 K": [-494, -299, -128, null]}, "seebeck_coefficient_with_scattering_by_density_of_states_microvolt_per_K": {"300 K": [-299, -124, -25, null], "600 K": [-388, -198, -52, null], "900 K": [-439, -245, -78, null]}, "seebeck_coefficient_by_axis_microvolt_per_K": {"a": {"300 K": [-348, -164, -46, null], "600 K": [-438, -245, -89, null], "900 K": [-494, -299, -128, null]}, "c": {"300 K": [-349, -165, -47, null], "600 K": [-440, -247, -90, null], "900 K": [-495, -300, -128, null]}}, "conductivity_over_relaxation_time_1e18_per_ohm_m_s": {"300 K": [0.085, 0.84, 7.5, null], "600 K": [0.081, 0.8, 7.4, null], "900 K": [0.077, 0.77, 7.1, null]}, "conductivity_over_relaxation_time_by_axis_1e18_per_ohm_m_s": {"a": {"300 K": [0.082, 0.8, 7.2, null], "600 K": [0.078, 0.77, 7.0, null], "900 K": [0.074, 0.73, 6.8, null]}, "c": {"300 K": [0.091, 0.9, 8.2, null], "600 K": [0.088, 0.87, 8.1, null], "900 K": [0.084, 0.83, 7.8, null]}}, "fermi_level_above_the_conduction_band_bottom_eV": {"300 K": [-0.04, 0.04, 0.23, null], "600 K": [-0.13, 0.0, 0.21, null], "900 K": [-0.25, -0.06, 0.19, null]}, "conductivity_mass_in_electron_masses": {"300 K": [0.33, 0.34, 0.37, null], "600 K": [0.35, 0.35, 0.38, null], "900 K": [0.36, 0.37, 0.4, null]}, "seebeck_mass_in_electron_masses": {"300 K": [0.32, 0.32, 0.34, null], "600 K": [0.33, 0.33, 0.34, null], "900 K": [0.34, 0.34, 0.35, null]}, "highest_power_factor_over_relaxation_time_1e10_W_per_m_K2_s": {"300 K": 2.3, "600 K": 6.4, "900 K": 14}, "doping_at_that_power_factor_per_cm3": {"300 K": 2e+19, "600 K": 4e+19, "900 K": 4e+20}, "seebeck_coefficient_at_that_power_factor_microvolt_per_K": {"300 K": -130, "600 K": -136, "900 K": -76}, "with_a_coefficient_of_at_least_100_microvolt_per_K": {"highest_power_factor_over_relaxation_time_1e10_W_per_m_K2_s": {"900 K": 12}, "doping_at_that_power_factor_per_cm3": {"900 K": 1e+20}, "seebeck_coefficient_at_that_power_factor_microvolt_per_K": {"900 K": -128}}, "gap_of_these_bands_eV": 4.18}, "structure": {"origin_choice": 2, "cell": {"a": 4.011, "c": 6.495}, "sites": [["Na", "2c", 0.25, 0.25, 0.3509], ["Li", "2a", 0.75, 0.25, 0], ["S", "2c", 0.25, 0.25, 0.783]], "relaxed_in": "r²SCAN", "starting_structure": "a calculated one from the Materials Project"}, "ground_state": {"method": "r²SCAN", "program": "dft", "energy_above_hull_meV_per_atom": 0, "magnetic_order": "none"}, "notes_on_the_results": {"notes": ["The bands are r²SCAN's, corrected by a fit to HSE06's own levels at 60 k-points. Near the edges the fit misses a point that is left out of it by about 1 meV, on average.", "The bands have a gap of 4.18 eV, against a gap of 3.85 eV in r²SCAN with spin–orbit coupling.", "Within 0.3 eV of their bottom, the conduction bands have minima at Γ (one valley).", "A null Seebeck coefficient at one doping is where the Fermi level would lie over 0.5 eV beyond the gap, which wasn't calculated.", "The highest power factor is sought among the dopings of 10¹⁷ to 10²¹ per cm³ that give the coefficient the carriers' own sign, and leave the Fermi level within 0.5 eV of the gap. At 900 K it is still rising at one of those limits. At 900 K its coefficient is under 100 μV/K in size, so the carriers' own conduction of heat would leave a poor thermoelectric."]}, "run_times": {"this_property": ["r²SCAN+SOC single point with band energies, 3 runs (6 atoms, 96 k-points): from 5 s (bands at 50 k-points) to 7 s (bands at 109 k-points) on 16 vCPUs (AMD EPYC), summing to 19 s.", "r²SCAN+SOC single point with band energies (6 atoms, 96 k-points, bands at 12 k-points): 9 s on 4 vCPUs (Intel Xeon).", "Gaussian-process model of a hybrid's correction to the bands, 3 runs: 2 s each on 4 vCPUs (AMD EPYC), summing to 6 s.", "HSE06+SOC single point with band energies, 2 runs (6 atoms, 75 k-points, light settings): 24 s (bands at 20 k-points) and 27 s (bands at 28 k-points) on 16 vCPUs (AMD EPYC).", "BoltzTraP2, band interpolation and Boltzmann transport (6 atoms, 7 bands, 247 irreducible k-points): 7 s on 4 vCPUs (AMD EPYC).", "BoltzTraP2, band interpolation and search for valleys (6 atoms, 7 bands, 247 irreducible k-points): 3 s on 4 vCPUs (AMD EPYC).", "Together these used 20 vCPU-minutes."]}}